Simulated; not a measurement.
{"formula": "LiTlGa2Cl8", "space_group": "R-3", "property": "relaxed structure and formation energy", "method": {"name": "r²SCAN+rVV10", "program": "our DFT code"}, "notes": ["A learned potential took the relaxation's first steps, and DFT finished it. No distortion of lower symmetry was looked for, except any that an order of spins or orbitals brings, so the crystal may be unstable against one.", "The values with spin–orbit coupling rest on a further run, with no atom moved. All the others leave it out. In our tests on six compounds, our DFT code and VASP differed by 0.01 eV per atom on average in the coupling's effect on the formation energy.", "The hull is built from a list of measured and predicted phases of these elements, in the same method. Most of those were relaxed by a learned potential and then loosely by DFT, which in a few left the potential's cell as it was.", "Without spin–orbit coupling, which lowers free atoms of Tl, Pb, Bi and Po, the cohesive energy is too high.", "A label such as Cl1 counts that element's sites, in the structure's order.", "The formation energy is relative to bcc Li, hcp Tl, α-Ga and Cl₂ molecules.", "Our list of phases has no other structure of this formula, so none was compared.", "Without spin–orbit coupling, the gap in r²SCAN+rVV10 of a halide of Tl or Pb is typically about 10% too narrow.", "With spin–orbit coupling a gap in r²SCAN+rVV10 is usually too narrow, so it needn't be nearer the real one than the gap without."], "values": {"formation_energy_eV_per_atom": -1.54, "energy_above_hull_meV_per_atom": 0, "cohesive_energy_eV_per_atom": 3.25, "band_gap_eV": 5.31, "gap_is_direct": false, "least_direct_gap_eV": 5.34, "density_g_per_cm3": 3.59, "volume_Å3_per_atom": 24.44, "magnetic_order": "none", "formation_energy_with_spin_orbit_eV_per_atom": -1.524, "band_gap_with_spin_orbit_eV": 5.03, "least_direct_gap_with_spin_orbit_eV": 5.05, "dimensions_of_bonding": 3, "is_polar": false, "nearest_neighbours_Å": {"Ga–Cl": 2.18, "Li–Cl": 2.58, "Tl–Cl": 3.54}, "neighbours": {"Li": "6 Cl at 2.58 Å [LiCl₆ octahedron]", "Tl": "12 Cl (6 at 3.54 and 6 at 3.58 Å) [TlCl₁₂ cuboctahedron]", "Ga": "4 Cl at 2.18 Å [GaCl₄ tetrahedron]", "Cl1": "1 Ga at 2.18 Å and 3 Tl at 3.58 Å", "Cl2": "1 Ga at 2.18 Å, 1 Li at 2.58 Å and 1 Tl at 3.54 Å"}, "lowest_mixture_of_other_formulas": [{"formula": "LiGaCl4", "space_group": "P2_1/c", "share_of_atoms": 0.5, "formation_energy_eV_per_atom": -1.663, "structure_is_from": "the Materials Project"}, {"formula": "TlGaCl4", "space_group": "Pnma", "share_of_atoms": 0.5, "formation_energy_eV_per_atom": -1.405, "structure_is_from": "the Materials Project"}], "energy_above_that_mixture_meV_per_atom": -6}, "structure": {"cell": {"a": 6.198, "c": 26.451}, "sites": [["Li", "3a", 0, 0, 0], ["Tl", "3b", 0, 0, 0.5], ["Ga", "6c", 0, 0, 0.2518], ["Cl", "6c", 0, 0, 0.1693], ["Cl", "18f", -0.0067, 0.3333, 0.7237]], "relaxed_in": "r²SCAN+rVV10", "before_relaxation": {"source": "a calculated one from the Alexandria database", "space_group": "R-3", "cell": {"a": 6.395, "c": 27.958}, "sites": [["Li", "3a", 0, 0, 0], ["Tl", "3b", 0, 0, 0.5], ["Ga", "6c", 0, 0, 0.2538], ["Cl", "6c", 0, 0, 0.1749], ["Cl", "18f", 0.0009, 0.3302, 0.723]]}}, "notes_on_the_results": {"notes": ["Through its 6 Cl, Li shares corners with 6 Tl and 6 Ga. Through its 12 Cl, Tl shares edges with 6 Tl and 6 Ga, and corners with 6 Li. Through its 4 Cl, Ga shares edges with 3 Tl, and corners with 3 Li.", "The relaxed crystal is itself among the listed phases, one from Alexandria.", "No moments survive from a start with parallel spins.", "The band gap is indirect, from the zone-boundary point k = (0.5, 0, 0.5) to Γ. The least direct gap lies at Γ. Here k is in the reciprocal axes of the conventional cell."], "on_the_method": {"known_error": "On compounds with a large volume per atom in our tests, it missed measured formation enthalpies by 0.06 eV per atom and volumes by 1.7% on average. Its competing phases and elements may have used any of our builds. Put on one zero, their energies agreed within 0.13 meV per atom in nine of ten, but about one magnetic run in fifty ended in another state."}}, "run_times": {"relaxation_and_ground_state": ["The learned potential PET-MAD, first guess at the structure, which DFT may not use (12 atoms): 11 s on 4 vCPUs (AMD EPYC).", "Our DFT code, r²SCAN+rVV10 single point, 2 runs (12 atoms): 11 s (25 k-points) and 17 s (32 k-points, spin-polarised) on 4 vCPUs (Intel Xeon).", "Our DFT code, r²SCAN+rVV10 relaxation, 2 runs (12 atoms): 8 s (196 k-points, 2 steps) and 11 s (32 k-points, 6 steps) on 16 vCPUs (Intel Xeon).", "Our DFT code, r²SCAN+rVV10 single point with band energies (12 atoms, 32 k-points, bands at 51 k-points): 6 s on 16 vCPUs (Intel Xeon).", "Our DFT code, r²SCAN+rVV10 single point with band energies (12 atoms, 32 k-points, bands at 25 k-points): 23 s on 4 vCPUs (Intel Xeon).", "Our DFT code, r²SCAN+rVV10+SOC single point with band energies, 2 runs (12 atoms, 25 k-points): 9 s (bands at 10 k-points) and 12 s (with a search for the band edges over many further k-points) on 16 vCPUs (Intel Xeon).", "Together these used 16 vCPU-minutes."]}}